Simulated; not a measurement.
{"formula": "Be", "space_group": "P6_3/mmc", "property": "the optical frequencies, with the atoms that move in each", "method": {"name": "lattice dynamics at Γ, starting from the crystal as relaxed in revPBE+D3", "program": "our DFT code", "run_in": "revPBE+D3", "as_run": ["Our DFT code calculated the vibrations at Γ by perturbation theory in revPBE+D3, for the relaxed crystal."], "in_general": "The harmonic frequencies at the zone centre of the primitive cell are calculated in the ground state's own method and magnetic order, for a metal or an insulator. They leave out the longitudinal shift, anharmonicity and the rest of the zone, so they can't show that a crystal is stable. Against 15 or more crystals' measurements, r²SCAN's and HSE06's highest frequency was typically 2 or 3% off, more if soft. Our DFT code gives the force constants, or VASP the forces on displaced atoms, from which our own scripts take them. The scripts impose the crystal's symmetry and the acoustic sum rule, and find the modes."}, "notes": ["Our DFT code calculated the vibrations at Γ by perturbation theory in revPBE+D3, for the relaxed crystal."], "values": {"lowest_optical_vibration_at_Γ_in_cm⁻¹": 514, "highest_vibration_at_Γ_without_the_longitudinal_shift_in_cm⁻¹": 807}, "structure": {"cell": {"a": 2.182, "c": 3.447}, "sites": [["Be", "2c", "1/3", "2/3", 0.25]], "relaxed_in": "revPBE+D3", "starting_structure": "a measured one from the Crystallography Open Database"}, "notes_on_the_results": {"notes": ["Optical vibrations at Γ in cm⁻¹: 514 (×2), 807.", "The root mean square of all the frequencies at Γ, with the three acoustic ones as zero, is 443 cm⁻¹."]}, "run_times": {"this_calculation": ["Our DFT code, revPBE+D3 DFPT Γ-point phonons with their ground state (2 atoms, 17,100 k-points): 5 s on 16 vCPUs (AMD EPYC)."]}}